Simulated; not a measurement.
{"conductor": "ZrN (rock salt)", "boundary": "Σ21 (4-21)[11-2] symmetric tilt boundary", "disorientation_deg": 44.4, "series": ["The resistance of grain boundaries in ZrN (rock salt): symmetric tilt about [11-2]", "The resistance of the Σ21 (4-21)[11-2] symmetric tilt boundary in cubic conductors"], "method": "Landauer transmission at zero bias between two semi-infinite perfect crystals, from plane-wave PAW DFT in our DFT code, in r²SCAN, PBEsol and LAK (the meta-GGA of Lebeda, Aschebrock and Kümmel), all on one structure. The junction's potential comes from a slab of 192 atoms, with about 15 Å or more of each crystal, k-points that span 57 Å or more, Fermi–Dirac occupations at 300 K and no search for lower electronic states. Each crystal's potential comes from a bulk run of its own. The plane waves fade out smoothly around 510 eV in r²SCAN, 480 eV in PBEsol and 570 eV in LAK. The conductance per area, G, is averaged over the electrons' energies at 300 K, with the atoms at rest, and is summed over 353 inequivalent k-points in r²SCAN, which the program refined. With G₁ and G₂ the perfect crystals' ballistic conductances, the specific resistance is 1/G − (1/G₁ + 1/G₂)/2, a formula that takes the arriving electrons' directions to be randomised. 1 fΩ m² is 10⁻¹⁵ Ω m². In r²SCAN, PBEsol and LAK we left out the program's second self-consistent run, at 300 K and on refined k-points.", "structure_found_by": "The clean boundary is flat, ordered and at 0 K. 356 trials on interatomic potentials, ranked by the learned potential PET-MAD, proposed its forms, at the crystal's own composition. r²SCAN relaxed the best in a periodic bicrystal, whose boundaries are about 13 Å apart, and this is the lowest that ended soundly, or the simplest that ties with it. It was then set between two perfect crystals at r²SCAN's lattice, which were held at the offset of that bicrystal's grains, and r²SCAN relaxed the 19 Å between them again, in a slab with about 7 Å or more of each.", "tests": "On 15 ordered grain boundaries in 11 conductors, 25 Å of each crystal in the slab changed the resistance by at most 0.5%. Relaxing a region about 10 Å thicker around each of those boundaries changed its resistance by at most 2%. As a second code, SIESTA with TBtrans repeated 200 of our smaller ordered boundaries in PBEsol, on the same structures and by the same formula. Of those, 95 had a guest, and 183 were drawn at random. It gave no result on 2 more. Our DFT code's whole resistance differed from SIESTA's by a median 1.3%, and by at most 20%.", "lab_check": "We found no usable measurement of the resistance of a boundary or fault in such a compound. On elemental metals' clean boundaries this method missed its lab check, as in earlier studies, since real polycrystals resisted up to several times as much.", "doubts": ["Some of these results are doubtful; see the notes after them."], "results": {"r²SCAN": {"specific_resistance_fOhm_m2": 1.73, "conductance_per_fOhm_m2": 0.3807, "perfect_crystal's_ballistic_conductance_per_fOhm_m2": 1.12, "percent_of_channels_reflected": 66.0, "program's_estimate_of_the_k_sum's_error_in_the_conductance_percent": 0.5}, "PBEsol": {"specific_resistance_fOhm_m2": 1.65, "conductance_per_fOhm_m2": 0.3941, "perfect_crystal's_ballistic_conductance_per_fOhm_m2": 1.12, "percent_of_channels_reflected": 64.8, "program's_estimate_of_the_k_sum's_error_in_the_conductance_percent": 0.6}, "LAK": {"specific_resistance_fOhm_m2": 1.76, "conductance_per_fOhm_m2": 0.3764, "perfect_crystal's_ballistic_conductance_per_fOhm_m2": 1.12, "percent_of_channels_reflected": 66.3, "program's_estimate_of_the_k_sum's_error_in_the_conductance_percent": 0.6}}, "range_across_methods_as_percent_of_their_mean": 6.8, "resistivity_that_one_such_boundary_across_a_line_every_10_nm_would_add_uOhm_cm": {"r²SCAN": 17.3, "PBEsol": 16.5, "LAK": 17.6}, "copper_calculated_likewise": {"boundary": "Σ5 (210)[001] symmetric tilt boundary", "specific_resistance_fOhm_m2": {"r²SCAN": 0.142, "PBEsol": 0.14, "LAK": 0.146}, "this_boundary's_over_that": {"r²SCAN": 12, "PBEsol": 12, "LAK": 12}}, "the_boundary": {"about": "In r²SCAN, for the clean boundary in the periodic bicrystal. A bond joins unlike atoms within 2.87 Å. An atom is disturbed if its neighbours lie, as a root mean square, over a tenth of the shortest bond from their places in either grain.", "lattice_constants_A": [4.586, 4.586, 4.586], "energy_J_m2": 2.143, "excess_volume_A3_per_A2": 0.64, "repeat's_area_A2": 48.2, "the_boundary's_plane_is": "a glide plane", "disturbed_atoms_per_nm2": 49.8, "net_bonds_missing_per_nm2": 20.8, "shortest_distances_A": {"bicrystal": {"N–N": 2.96, "N–Zr": 2.14, "Zr–Zr": 3.01}, "bulk": {"N–N": 3.24, "N–Zr": 2.29, "Zr–Zr": 3.24}}}, "its_electrons": {"method": "r²SCAN", "percent_reflected_at_0.15_eV_below_the_Fermi_level_at_it_and_0.15_eV_above": [66, 66, 65], "least_and_most_Bader_charge_e": {"between_the_crystals": {"N": [-1.98, -1.77], "Zr": [1.45, 2.15]}, "in_the_lower_crystal": {"N": -1.98, "Zr": 1.98}}}, "structure": {"repeat_in_the_plane_A": [[5.6165, 0.0, 0.0], [0.0, 8.5794, 0.0]], "lower_crystal": {"fills_the_heights_below_A": 3.321, "vectors_A": [[-5.6165, 0.0, 0.0], [0.0, -8.5794, 0.0], [0.9361, -3.0641, 0.5004]], "atoms_A": [["Zr", 0.936, -2.145, 4.572], ["N", 0.936, 1.532, 6.073]]}, "atoms_between_A": [["N", 1.872, 8.273, 3.559], ["Zr", 4.686, 3.987, 3.577], ["N", 2.808, 5.201, 4.065], ["Zr", 0.001, 0.915, 4.066], ["N", 3.75, 2.147, 4.574], ["Zr", 0.946, 6.443, 4.579], ["N", 4.684, 7.662, 5.082], ["Zr", 1.867, 3.358, 5.071], ["N", 0.002, 4.593, 5.555], ["Zr", 2.804, 0.301, 5.563], ["N", 0.949, 1.532, 6.09], ["Zr", 3.751, 5.816, 6.058], ["N", 1.874, 7.052, 6.572], ["Zr", 4.694, 2.751, 6.572], ["N", 2.814, 3.985, 7.053], ["Zr", -0.002, 8.294, 7.072], ["Zr", 0.93, 5.206, 7.53], ["N", 3.757, 0.912, 7.605], ["N", 4.692, 6.451, 8.07], ["Zr", 1.917, 2.153, 8.107], ["N", 0.002, 3.343, 8.556], ["Zr", 2.794, 7.64, 8.58], ["Zr", 3.736, 4.605, 9.05], ["N", 0.976, 0.325, 9.155], ["N", 1.897, 5.859, 9.554], ["Zr", 4.711, 1.499, 9.674], ["N", 2.845, 2.731, 10.078], ["Zr", 0.013, 7.04, 10.137], ["Zr", 0.973, 4.055, 10.447], ["N", 3.725, 8.232, 10.492], ["N", 4.707, 5.286, 11.006], ["Zr", 1.841, 0.938, 11.175], ["N", 0.106, 2.19, 11.692], ["Zr", 2.967, 6.543, 11.795], ["Zr", 3.941, 3.428, 11.891], ["N", 1.095, 7.619, 11.905], ["N", 3.904, 7.619, 13.386], ["Zr", 1.133, 3.428, 13.4], ["Zr", 0.158, 6.543, 13.496], ["N", 2.914, 2.19, 13.599], ["Zr", 4.649, 0.938, 14.116], ["N", 1.898, 5.286, 14.285], ["N", 0.917, 8.232, 14.799], ["Zr", 3.781, 4.055, 14.844], ["Zr", 2.821, 7.04, 15.154], ["N", 0.037, 2.731, 15.213], ["Zr", 1.902, 1.499, 15.617], ["N", 4.705, 5.859, 15.737], ["N", 3.785, 0.325, 16.136], ["Zr", 0.928, 4.605, 16.241], ["Zr", 5.602, 7.64, 16.711], ["N", 2.81, 3.343, 16.735], ["Zr", 4.726, 2.153, 17.184], ["N", 1.883, 6.451, 17.221], ["N", 0.949, 0.912, 17.686], ["Zr", 3.738, 5.206, 17.761], ["Zr", 2.806, 8.294, 18.219], ["N", 0.005, 3.985, 18.238], ["Zr", 1.886, 2.751, 18.719], ["N", 4.682, 7.052, 18.719], ["N", 3.758, 1.532, 19.201], ["Zr", 0.942, 5.816, 19.234], ["N", 2.81, 4.593, 19.736], ["Zr", -0.004, 0.301, 19.729], ["N", 1.876, 7.662, 20.209], ["Zr", 4.676, 3.358, 20.22], ["N", 0.942, 2.147, 20.717], ["Zr", 3.754, 6.443, 20.712], ["N", -0.001, 5.201, 21.226], ["Zr", 2.809, 0.915, 21.225], ["N", 4.681, 8.273, 21.732], ["Zr", 1.878, 3.987, 21.714]], "upper_crystal": {"fills_the_heights_above_A": 21.971, "vectors_A": [[5.6165, 0.0, 0.0], [0.0, 8.5794, 0.0], [-0.9361, 3.0641, 0.5004]], "atoms_A": [["Zr", 4.68, 10.724, 17.217], ["N", 4.68, 7.047, 18.718]]}}, "notes_on_the_results": {"doubts": ["In the transmission's longer slab r²SCAN leaves a force of 0.22 eV/Å on a relaxed atom."]}, "run_times": ["r²SCAN relaxation between two leads, in our DFT code (128 atoms): 150 s on 32 vCPUs (AMD EPYC).", "r²SCAN transmission in our DFT code (192 atoms): 4,812 s on 32 vCPUs (Intel Xeon).", "PBEsol transmission in our DFT code (192 atoms): 7,318 s on 32 vCPUs (Intel Xeon).", "LAK transmission in our DFT code, in which at least one calculation stopped for want of memory (192 atoms): 893 s on 32 vCPUs (AMD EPYC 9755).", "LAK transmission in our DFT code (192 atoms): 143 s on one H100."]}